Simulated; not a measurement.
{"material": "amorphous Al₀.₆Sc₀.₄O₁.₂₉N₀.₁₄ on monolayer WS₂", "family": "amorphous insulators on monolayer channels", "design": {"channel": "WS2", "host": "Al", "guest": "Sc", "share": 0.4, "nitrogen": 0.1}, "what": "one periodic stack of amorphous Al₀.₆Sc₀.₄O₁.₂₉N₀.₁₄ and monolayer WS₂, with two interfaces", "formula": "Al33Sc22W12H8N9O73S24", "method": "A stack is periodic, with one perfect trigonal prismatic sheet of 12 formula units between the two faces of a film of the insulator. The film was melted and quenched alone by the learned potential PET-MAD, with every mass set to 25 u, and four hydrogens on each face, which extra anions balance (two H₂O in an oxide). Restraints kept it within 21 Å, the anions apart, and each hydrogen on an anion near its face. That potential, with D3's dispersion, laid the sheet on the film and set the stack's height. Then r²SCAN+rVV10 relaxed its atoms for up to about eight steps at Γ, and r²SCAN at one other k-point lined up the sheet and the film's middle by the potentials at their atoms. The insulator's edges are medians over 6 cells of the glass alone, which PET-MAD quenched and r²SCAN relaxed. They are from PBE0 with 1/ε∞ of exact exchange, in one snapshot of PET-MAD's zero-point and 300 K vibrations. The sheet is cut from the 2H crystal, as r²SCAN+rVV10 relaxes that. Its edges are the free sheet's in HSE06, each moved as spin–orbit coupling moves r²SCAN's. The code is our DFT code, but for the crystal, the spin–orbit shifts and the glass's ε∞, which are VASP's.", "check_against_measurements": {"summary": "This method failed its check, against 20 barriers for holes by photoemission on MoS₂ and WS₂ of one or more layers. A change of insulator was 1.31 eV off (root mean square), where 0.5 was allowed and predicting no change gives 1.28. The values were 1.0 eV off, and the worst, one each of TiO₂ and ZnO, 2.5 eV. Three changes of channel on silica were 0.95 eV off, against 0.57. Six conduction edges by internal photoemission were from 0.4 eV too low to 1.4 eV too high. These figures are from before hydrogen was tethered to the anions in the melt. The channel's gap, which the barrier for electrons subtracts, is unchecked, as are the density, the permittivity and the bonds.", "properties": {}}, "caveats": ["The barriers rest on the dipoles of the film's faces, which the potential and the assumed amount of hydrogen set, and the standard errors leave that out. The potential feels no long-range field, and nothing keeps a film unpolarised. So a stack's barriers are for the film's middle, between faces whose own can differ by 2 eV. An insulator that is grown on a sheet may meet it quite differently, and its screening of the sheet's gap isn't included.", "A stack has a gap if r²SCAN gives it over 0.3 eV at its one k-point. The others are averaged in, and the mean is unsound if they are the majority.", "By our own rule, a cell is partly crystallised if its cations' strongest Bragg peak is over half a perfect crystal's. Glassy ones have 0.15 to 0.4 of it, and some lie between.", "The hybrid's gaps of these glasses can miss those of real films by about 2 eV either way. Silica's is 9.9 eV against a measured 8.9 (Afanas'ev and Stesmans, 2000).", "The quick quench leaves defects in some films, such as molecules of water, or silicon with under four anions."], "against_photoemission": "This very pair wasn't compared. In the check's Al₂O₃ on monolayer WS₂, the barrier for holes is 0.32 eV above one group's measured value. Nitrogen moves the valence edge, and this design may miss by another amount.", "this_stack": {"electron_barrier_ev": 1.708, "hole_barrier_ev": 2.127, "r2scan_gap_at_one_k_point_ev": 2.229}, "mean_of_all_stacks": {"electron_barrier_ev": 2.027, "hole_barrier_ev": 1.811, "percent_with_a_gap": 100.0}, "partly_crystallised": false, "strongest_bragg_peak_of_the_cations": 0.236, "closest_pair_across_without_hydrogen": {"atoms": "S–O", "angstrom": 3.04}, "hydrogens_on_no_anion": 0, "oxygens_with_two_or_more_hydrogens": 0, "quench_ps": 14.7, "structure_from_learned_potential": {"lattice_angstrom": [[10.97, 0.0, 0.0], [-5.485, 9.5, 0.0], [0.0, 0.0, 26.861]], "sites_fractional": [["W", 0.163, 0.6611, 0.0657], ["S", 0.8305, 0.3281, 0.0076], ["S", 0.8292, 0.328, 0.1239], ["W", 0.3295, 0.9941, 0.0654], ["S", 0.9966, 0.661, 0.0076], ["S", 0.9968, 0.661, 0.124], ["W", 0.1629, 0.1605, 0.0656], ["S", 0.8305, 0.8287, 0.0076], ["S", 0.8293, 0.8272, 0.1239], ["W", 0.3297, 0.4942, 0.065], ["S", 0.9958, 0.1614, 0.009], ["S", 0.9971, 0.1616, 0.1243], ["W", 0.4967, 0.829, 0.0649], ["S", 0.1626, 0.4941, 0.0074], ["S", 0.1647, 0.4955, 0.1237], ["W", 0.4962, 0.3275, 0.0652], ["S", 0.1626, 0.994, 0.0074], ["S", 0.1634, 0.9945, 0.1238], ["W", 0.6637, 0.6614, 0.0652], ["S", 0.3293, 0.3273, 0.007], ["S", 0.3299, 0.3277, 0.1229], ["W", 0.8295, 0.9946, 0.0662], ["S", 0.4968, 0.6613, 0.0069], ["S", 0.4973, 0.663, 0.1223], ["W", 0.6632, 0.1612, 0.0655], ["S", 0.3287, 0.8273, 0.0071], ["S", 0.33, 0.8277, 0.1235], ["W", 0.8298, 0.4945, 0.0657], ["S", 0.4963, 0.161, 0.0072], ["S", 0.496, 0.1616, 0.1234], ["W", 0.9967, 0.8277, 0.0658], ["S", 0.6634, 0.4946, 0.0073], ["S", 0.6619, 0.4946, 0.1234], ["W", 0.9963, 0.328, 0.0662], ["S", 0.6645, 0.9955, 0.0072], ["S", 0.6623, 0.9947, 0.1237], ["O", 0.0793, 0.9031, 0.3512], ["N", 0.2247, 0.3409, 0.6309], ["Al", 0.0727, 0.7633, 0.5219], ["Sc", 0.5155, 0.86, 0.6555], ["Al", 0.8354, 0.9308, 0.7816], ["Sc", 0.3507, 0.2773, 0.5921], ["O", 0.3896, 0.0302, 0.4885], ["O", 0.4669, 0.3064, 0.6581], ["O", 0.344, 0.855, 0.3024], ["O", 0.6675, 0.3444, 0.3425], ["Sc", 0.426, 0.9283, 0.5485], ["Al", 0.7145, 0.2913, 0.5819], ["O", 0.663, 0.82, 0.4347], ["O", 0.2403, 0.0728, 0.8463], ["Al", 0.6797, 0.8335, 0.5728], ["N", 0.2006, 0.7873, 0.572], ["O", 0.9236, 0.5283, 0.2882], ["Al", 0.8166, 0.5304, 0.4615], ["O", 0.8711, 0.4955, 0.4035], ["Al", 0.3117, 0.7053, 0.3513], ["O", 0.3823, 0.6131, 0.7905], ["Sc", 0.758, 0.9797, 0.3748], ["O", 0.0874, 0.8531, 0.6687], ["O", 0.2297, 0.4274, 0.7303], ["O", 0.193, 0.1579, 0.7108], ["O", 0.1427, 0.7837, 0.4605], ["N", 0.8952, 0.9341, 0.7168], ["N", 0.4755, 0.3764, 0.7675], ["O", 0.4587, 0.3507, 0.2816], ["Sc", 0.0592, 0.6042, 0.8079], ["Al", 0.7938, 0.2209, 0.6874], ["N", 0.889, 0.0758, 0.4392], ["O", 0.23, 0.058, 0.5978], ["O", 0.7123, 0.7971, 0.3394], ["Al", 0.2225, 0.9072, 0.6241], ["Sc", 0.0253, 0.7344, 0.3977], ["O", 0.6778, 0.7633, 0.7756], ["Al", 0.035, 0.1979, 0.3208], ["O", 0.7002, 0.7193, 0.5336], ["O", 0.7127, 0.8274, 0.6378], ["O", 0.9695, 0.0568, 0.6123], ["Sc", 0.5302, 0.8251, 0.7947], ["O", 0.5237, 0.8397, 0.5818], ["O", 0.3897, 0.1236, 0.3516], ["Al", 0.9911, 0.4434, 0.5215], ["Al", 0.0249, 0.2629, 0.4239], ["Sc", 0.688, 0.7058, 0.7043], ["O", 0.3672, 0.8747, 0.3926], ["O", 0.271, 0.5567, 0.3091], ["O", 0.2093, 0.3305, 0.4412], ["O", 0.3, 0.6373, 0.6467], ["Al", 0.1227, 0.1466, 0.8481], ["Sc", 0.1225, 0.7563, 0.2857], ["O", 0.7824, 0.983, 0.5348], ["Sc", 0.6888, 0.414, 0.7687], ["O", 0.8378, 0.6721, 0.3483], ["Sc", 0.9882, 0.648, 0.7006], ["O", 0.6546, 0.4036, 0.4827], ["Sc", 0.0611, 0.4622, 0.3004], ["O", 0.1353, 0.1876, 0.5361], ["Sc", 0.6546, 0.6566, 0.3916], ["N", 0.0102, 0.1525, 0.8958], ["Al", 0.1617, 0.6208, 0.6065], ["O", 0.9749, 0.8258, 0.2627], ["O", 0.1477, 0.6344, 0.2382], ["O", 0.3901, 0.4897, 0.2165], ["O", 0.7039, 0.0404, 0.6722], ["Sc", 0.4338, 0.1319, 0.8138], ["O", 0.0813, 0.7522, 0.8504], ["Al", 0.3424, 0.4316, 0.7842], ["Sc", 0.3002, 0.4094, 0.2784], ["O", 0.3763, 0.9326, 0.6544], ["O", 0.2021, 0.2184, 0.3379], ["Al", 0.1396, 0.2829, 0.6913], ["Al", 0.0699, 0.0244, 0.5693], ["O", 0.7418, 0.0168, 0.802], ["Al", 0.65, 0.415, 0.6476], ["O", 0.9847, 0.9732, 0.8202], ["Al", 0.8971, 0.8479, 0.3197], ["Al", 0.3729, 0.5244, 0.6349], ["Sc", 0.7619, 0.2581, 0.3875], ["O", 0.1363, 0.8963, 0.7601], ["O", 0.6616, 0.1824, 0.4528], ["O", 0.4841, 0.6106, 0.687], ["O", 0.0128, 0.5604, 0.6444], ["Sc", 0.837, 0.8782, 0.482], ["Sc", 0.7946, 0.1409, 0.4929], ["O", 0.1293, 0.486, 0.5623], ["Sc", 0.576, 0.5113, 0.5266], ["Al", 0.5344, 0.2093, 0.4927], ["O", 0.667, 0.4252, 0.5823], ["Al", 0.3272, 0.8804, 0.453], ["N", 0.9863, 0.3953, 0.8393], ["O", 0.8341, 0.6967, 0.4449], ["O", 0.4812, 0.5571, 0.469], ["Al", 0.3156, 0.619, 0.7251], ["O", 0.6409, 0.2683, 0.8264], ["O", 0.4036, 0.274, 0.5132], ["Sc", 0.3239, 0.9002, 0.7361], ["O", 0.6333, 0.065, 0.3537], ["N", 0.3928, 0.6403, 0.3959], ["Al", 0.1043, 0.9042, 0.8242], ["O", 0.9175, 0.0197, 0.3223], ["O", 0.5808, 0.1481, 0.5508], ["O", 0.7417, 0.5522, 0.6904], ["O", 0.9448, 0.5744, 0.5111], ["Al", 0.3869, 0.2461, 0.7174], ["O", 0.4245, 0.9416, 0.8055], ["O", 0.8654, 0.2939, 0.5578], ["Al", 0.4823, 0.7199, 0.4536], ["O", 0.9611, 0.2306, 0.6749], ["Sc", 0.7888, 0.2167, 0.8125], ["Al", 0.2089, 0.081, 0.3705], ["O", 0.1247, 0.6621, 0.3524], ["O", 0.7232, 0.2972, 0.6477], ["O", 0.0043, 0.8796, 0.5294], ["O", 0.4602, 0.4996, 0.5849], ["Al", 0.4933, 0.3097, 0.3413], ["O", 0.451, 0.8112, 0.7269], ["O", 0.4852, 0.435, 0.3806], ["O", 0.4153, 0.8083, 0.4883], ["Al", 0.0751, 0.9691, 0.7139], ["Al", 0.2383, 0.2097, 0.4801], ["O", 0.1744, 0.6659, 0.7399], ["O", 0.8905, 0.5722, 0.7706], ["N", 0.9643, 0.2885, 0.3614], ["O", 0.0879, 0.3087, 0.2683], ["O", 0.9675, 0.3422, 0.4692], ["Al", 0.8209, 0.5085, 0.3385], ["O", 0.2109, 0.3107, 0.8223], ["O", 0.4116, 0.1101, 0.7395], ["Al", 0.8463, 0.0019, 0.6625], ["O", 0.2002, 0.084, 0.4346], ["Al", 0.3659, 0.4708, 0.4157], ["Al", 0.4484, 0.9957, 0.3444], ["O", 0.7798, 0.2848, 0.7449], ["Sc", 0.0492, 0.2729, 0.5913], ["H", 0.2457, 0.667, 0.2317], ["H", 0.9236, 0.7922, 0.2319], ["H", 0.5217, 0.385, 0.2537], ["H", 0.3639, 0.5354, 0.1917], ["H", 0.9417, 0.0645, 0.9144], ["H", 0.0649, 0.3698, 0.835], ["H", 0.9764, 0.3967, 0.8772], ["H", 0.0479, 0.2338, 0.92]]}, "structure_after_r2scan": {"lattice_angstrom": [[10.97, 0.0, 0.0], [-5.485, 9.5, 0.0], [0.0, 0.0, 26.861]], "sites_fractional": [["W", 0.1363, 0.6816, 0.0749], ["S", 0.8027, 0.3489, 0.0167], ["S", 0.8028, 0.3486, 0.1337], ["W", 0.3026, 0.0152, 0.0749], ["S", 0.9693, 0.6818, 0.0167], ["S", 0.97, 0.6817, 0.1336], ["W", 0.1357, 0.1815, 0.0748], ["S", 0.8032, 0.8488, 0.0167], ["S", 0.8027, 0.8482, 0.1336], ["W", 0.3024, 0.5144, 0.0744], ["S", 0.9682, 0.1818, 0.0171], ["S", 0.9693, 0.1818, 0.1336], ["W", 0.4693, 0.8494, 0.0744], ["S", 0.1355, 0.5147, 0.0163], ["S", 0.1366, 0.5146, 0.133], ["W", 0.469, 0.3486, 0.075], ["S", 0.1359, 0.0148, 0.0165], ["S", 0.1363, 0.0155, 0.1335], ["W", 0.6363, 0.6818, 0.075], ["S", 0.3023, 0.3476, 0.0161], ["S", 0.3015, 0.3478, 0.133], ["W", 0.8024, 0.0151, 0.0752], ["S", 0.4698, 0.6821, 0.0162], ["S", 0.4688, 0.6831, 0.1322], ["W", 0.6362, 0.1822, 0.0751], ["S", 0.3021, 0.8487, 0.0162], ["S", 0.3028, 0.8485, 0.1332], ["W", 0.8026, 0.5152, 0.0752], ["S", 0.4694, 0.182, 0.0166], ["S", 0.4693, 0.1821, 0.1335], ["W", 0.9697, 0.8485, 0.0751], ["S", 0.6361, 0.5151, 0.0166], ["S", 0.6357, 0.5151, 0.1336], ["W", 0.9692, 0.3486, 0.0751], ["S", 0.6367, 0.0161, 0.0164], ["S", 0.6354, 0.015, 0.1334], ["O", 0.083, 0.8988, 0.3487], ["N", 0.2313, 0.3354, 0.6283], ["Al", 0.0774, 0.7586, 0.5194], ["Sc", 0.5195, 0.8588, 0.6529], ["Al", 0.8427, 0.9231, 0.7801], ["Sc", 0.3588, 0.2727, 0.5899], ["O", 0.396, 0.0262, 0.4849], ["O", 0.4735, 0.3004, 0.656], ["O", 0.3459, 0.8493, 0.2993], ["O", 0.6723, 0.3414, 0.3389], ["Sc", 0.4306, 0.9256, 0.5452], ["Al", 0.7208, 0.2892, 0.5784], ["O", 0.668, 0.8159, 0.4315], ["O", 0.2488, 0.0607, 0.8429], ["Al", 0.6857, 0.8319, 0.5702], ["N", 0.2068, 0.7835, 0.5691], ["O", 0.9294, 0.5259, 0.2847], ["Al", 0.822, 0.5249, 0.4585], ["O", 0.8748, 0.4904, 0.4002], ["Al", 0.3132, 0.7005, 0.3489], ["O", 0.3899, 0.6056, 0.7889], ["Sc", 0.7611, 0.9745, 0.371], ["O", 0.0881, 0.8473, 0.665], ["O", 0.2359, 0.4199, 0.7286], ["O", 0.1993, 0.1512, 0.7077], ["O", 0.1474, 0.7798, 0.4578], ["N", 0.9008, 0.9303, 0.715], ["N", 0.4807, 0.3661, 0.7663], ["O", 0.4512, 0.3209, 0.2752], ["Sc", 0.0682, 0.592, 0.8049], ["Al", 0.8014, 0.2176, 0.6837], ["N", 0.8937, 0.0726, 0.4355], ["O", 0.2354, 0.0535, 0.5947], ["O", 0.7177, 0.792, 0.3373], ["Al", 0.2257, 0.9021, 0.6217], ["Sc", 0.0295, 0.7299, 0.3951], ["O", 0.6859, 0.7551, 0.7737], ["Al", 0.0387, 0.1927, 0.3168], ["O", 0.7022, 0.7166, 0.5303], ["O", 0.716, 0.8201, 0.6353], ["O", 0.9736, 0.0504, 0.6099], ["Sc", 0.5375, 0.8178, 0.7932], ["O", 0.5319, 0.8422, 0.5791], ["O", 0.393, 0.1183, 0.3495], ["Al", 0.9985, 0.4394, 0.5182], ["Al", 0.0305, 0.2598, 0.4199], ["Sc", 0.6912, 0.699, 0.7022], ["O", 0.3693, 0.8702, 0.3894], ["O", 0.2742, 0.5499, 0.3077], ["O", 0.215, 0.3266, 0.4381], ["O", 0.3098, 0.635, 0.6432], ["Al", 0.1342, 0.1362, 0.8481], ["Sc", 0.1242, 0.7521, 0.283], ["O", 0.7891, 0.9802, 0.5317], ["Sc", 0.6958, 0.4093, 0.7667], ["O", 0.8439, 0.6682, 0.3456], ["Sc", 0.9961, 0.6444, 0.6988], ["O", 0.6591, 0.399, 0.4795], ["Sc", 0.0668, 0.4581, 0.2956], ["O", 0.1367, 0.1816, 0.533], ["Sc", 0.6608, 0.6507, 0.3893], ["N", 0.0469, 0.1403, 0.904], ["Al", 0.1698, 0.6172, 0.6036], ["O", 0.9771, 0.8197, 0.2601], ["O", 0.1575, 0.6307, 0.2373], ["O", 0.4405, 0.5172, 0.227], ["O", 0.7119, 0.0367, 0.6689], ["Sc", 0.4418, 0.128, 0.8112], ["O", 0.0918, 0.742, 0.8464], ["Al", 0.3473, 0.4221, 0.7828], ["Sc", 0.3087, 0.4035, 0.2793], ["O", 0.3779, 0.926, 0.653], ["O", 0.2044, 0.2131, 0.3358], ["Al", 0.1462, 0.277, 0.6889], ["Al", 0.0742, 0.0195, 0.5666], ["O", 0.7477, 0.0077, 0.8004], ["Al", 0.6564, 0.41, 0.6454], ["O", 0.9917, 0.9655, 0.8192], ["Al", 0.9007, 0.8432, 0.3169], ["Al", 0.3789, 0.5195, 0.6322], ["Sc", 0.7667, 0.2541, 0.3839], ["O", 0.1385, 0.8849, 0.7565], ["O", 0.6677, 0.1789, 0.45], ["O", 0.4862, 0.5994, 0.6859], ["O", 0.0227, 0.5586, 0.6423], ["Sc", 0.8417, 0.8748, 0.4789], ["Sc", 0.8013, 0.1379, 0.4897], ["O", 0.1355, 0.4816, 0.5595], ["Sc", 0.5817, 0.5079, 0.5234], ["Al", 0.5393, 0.2053, 0.4895], ["O", 0.6708, 0.4216, 0.5799], ["Al", 0.3316, 0.8748, 0.45], ["N", 0.9898, 0.3776, 0.835], ["O", 0.8382, 0.6911, 0.4423], ["O", 0.4934, 0.5525, 0.463], ["Al", 0.3265, 0.6119, 0.723], ["O", 0.649, 0.2646, 0.8238], ["O", 0.4076, 0.2693, 0.5105], ["Sc", 0.3317, 0.8925, 0.7349], ["O", 0.6358, 0.0601, 0.3506], ["N", 0.3921, 0.6351, 0.394], ["Al", 0.1104, 0.8936, 0.8211], ["O", 0.9208, 0.0148, 0.3182], ["O", 0.5851, 0.1465, 0.5479], ["O", 0.7467, 0.5461, 0.689], ["O", 0.9501, 0.5694, 0.5082], ["Al", 0.3927, 0.2389, 0.7153], ["O", 0.4367, 0.9375, 0.8028], ["O", 0.8708, 0.2903, 0.5541], ["Al", 0.4873, 0.7148, 0.4505], ["O", 0.9697, 0.2309, 0.6718], ["Sc", 0.7892, 0.2066, 0.808], ["Al", 0.2132, 0.0762, 0.3681], ["O", 0.1269, 0.6574, 0.3492], ["O", 0.7309, 0.2942, 0.644], ["O", 0.008, 0.8742, 0.5267], ["O", 0.4654, 0.4954, 0.5819], ["Al", 0.497, 0.3023, 0.3362], ["O", 0.4611, 0.805, 0.7245], ["O", 0.4864, 0.4322, 0.3729], ["O", 0.421, 0.804, 0.4854], ["Al", 0.0802, 0.963, 0.7112], ["Al", 0.2419, 0.2057, 0.4774], ["O", 0.1846, 0.6596, 0.7375], ["O", 0.8999, 0.563, 0.7682], ["N", 0.9677, 0.2831, 0.3574], ["O", 0.0983, 0.3051, 0.2645], ["O", 0.9743, 0.3392, 0.4657], ["Al", 0.8263, 0.5049, 0.335], ["O", 0.2145, 0.2983, 0.8202], ["O", 0.4152, 0.1016, 0.7371], ["Al", 0.8507, 0.9935, 0.6599], ["O", 0.2045, 0.0796, 0.4322], ["Al", 0.37, 0.4665, 0.4113], ["Al", 0.4509, 0.9901, 0.3411], ["O", 0.7806, 0.2765, 0.7412], ["Sc", 0.0554, 0.2686, 0.589], ["H", 0.257, 0.6657, 0.2335], ["H", 0.9256, 0.7864, 0.2294], ["H", 0.5158, 0.3842, 0.2506], ["H", 0.4428, 0.6001, 0.2141], ["H", 0.976, 0.0532, 0.9224], ["H", 0.0676, 0.3517, 0.8293], ["H", 0.9826, 0.3769, 0.8729], ["H", 0.0898, 0.2211, 0.9282]]}, "definitions": "The barrier for holes is the channel's valence edge less the insulator's, and that for electrons is the insulator's conduction edge less the channel's. By our own rule, the glass's valence edge passes over one filled level for every 20 anions, which in oxides usually puts it 0.2 to 0.7 eV under the highest, and with nitrogen can put it further. Its conduction edge passes over up to as many empty levels that are spread over fewer than ten atoms.", "run_times": ["r²SCAN and HSE06 on the channel in our DFT code, 2 runs (3 to 12 atoms): 22 to 28 s each on 16 vCPUs (AMD EPYC, Intel Xeon).", "melt, quench and vibrations of the glass with PET-MAD, 6 runs (119 atoms): 2,508 to 2,598 s each on 4 vCPUs (AMD EPYC).", "r²SCAN relaxation of the glass in our DFT code, 6 runs (119 atoms): 114 to 399 s each on 16 vCPUs (AMD EPYC).", "levels of the glass in our DFT code, once with HSE06 and twice with dielectric-dependent PBE0, 6 runs (119 atoms): 229 to 362 s each on 16 vCPUs (AMD EPYC).", "melt and quench of the film with PET-MAD, 16 runs (145 atoms): 1,000 to 2,717 s each on 4 vCPUs (AMD EPYC, Intel Xeon).", "relaxation of the sheet on the film with PET-MAD and D3, 16 runs (181 atoms): 473 to 828 s each on 4 vCPUs (AMD EPYC).", "r²SCAN+rVV10 relaxation of the stack in our DFT code, 16 runs (181 atoms): 80 to 136 s each on 16 vCPUs (AMD EPYC, Intel Xeon)."]}